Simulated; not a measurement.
{"formula": "LaYRhPd", "space_group": "F-43m", "property": "Bader charges", "method": {"name": "r²SCAN, with Bader's analysis of the density", "program": "our DFT code", "known_error": "In our tests on over 100 crystals, our DFT code's and VASP's mean charges of an element differed by 0.01 e in the median, and by about 0.3 e at most, in perchlorates, where our DFT code's match a calculation with all the electrons."}, "notes": ["A Bader charge is not an oxidation state: in a salt it's usually smaller, and in an alloy it also counts how the atoms share the space.", "Our own script averages the atoms' charges, and gives any maximum of the density on a bond between two like atoms of a non-metal or metalloid to those atoms.", "Electrons between the atoms, as in an electride, count as an atom's unless the density has a maximum there."], "values": {"mean_charges_e": {"La": 1.35, "Y": 1.63, "Rh": -1.62, "Pd": -1.36}, "mean_basin_volumes_Å3": {"La": 20.8, "Y": 15.8, "Rh": 27.1, "Pd": 25.4}}, "structure": {"cell": {"a": 7.089}, "sites": [["La", "4a", 0, 0, 0], ["Y", "4b", 0.5, 0.5, 0.5], ["Rh", "4c", 0.25, 0.25, 0.25], ["Pd", "4d", 0.75, 0.75, 0.75]], "relaxed_in": "r²SCAN", "starting_structure": "a calculated one from the Alexandria database"}, "ground_state": {"method": "r²SCAN", "program": "our DFT code", "energy_above_hull_meV_per_atom": 94, "magnetic_order": "none"}, "run_times": {"this_property": ["Our DFT code, r²SCAN single point with Bader charges (4 atoms, 13×13×13 k-mesh): 8 s on 4 vCPUs (AMD EPYC)."]}}